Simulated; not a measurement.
{"material": "Pmn2₁ WTe₂(001) on P6₃/mmc Nb₄AlC₃(0001)", "family": "joints between two conductors", "design": {"substrate": "Nb4AlC3", "film": "WTe2", "fit": 1}, "method": "One abrupt interface between two stoichiometric slabs in vacuum, at 0 K, with the film strained to the substrate. Indices are on the axes of each space group's standard setting. Each crystal was relaxed beforehand in r²SCAN+rVV10 in VASP. The learned potential PET-MAD ranked its faces and endings, and with D3 chose the arrangement, and but for magnetic metals and some other magnets set the film's thinning and inner displacements and each slab's far face, which DFT holds as they are. r²SCAN+rVV10 in our DFT code (PAW, 480 eV, dipole correction) relaxed up to 6 Å on each side of the interface, and the same atoms of each slab alone, for up to three pairs of endings. The values are those of the pair with the highest work of separation less the cost of its two cuts, which is the potential's less what the bare slabs gain in DFT.", "check_against_measurements": {"summary": "The works were compared with published values for 30 pairs. The 6 pairs of solid elements, whose values rest on estimated surface energies, were 0.27 J/m² off (root mean square), but the 24 of a metal on a carbide, nitride or boride, mostly measured as liquid drops and then raised by 28% (the median by which the solid metals' calculated surface energies exceed their liquids' measured surface tensions), were 1.3 J/m² too high on average, and their differences hardly beat predicting none (1.15 against 1.26 J/m²). The work functions of 41 faces, nearly all of elements, were 0.31 eV off, and 0.11 eV too low on average. Works between other compounds, and the distance, are unchecked. About a fifth of the library was added after this comparison: most of its magnets, ordered alloys and semimetals, every crystal of over 24 atoms, and those with Pr, Nd or a noble gas.", "properties": {"work of separation": {"bar": "missed, with an error in a change of 1.18 J/m², against a bar of 0.45 and 1.44 for predicting no change", "least_change_taken_as_resolved": "1.45 J/m²"}, "contact potential": {"bar": "missed, with an error in a change of 0.41 eV, against a bar of 0.30 and 0.82 for predicting no change", "least_change_taken_as_resolved": "0.45 eV"}}}, "warnings": ["Nothing tests how far the two crystals would react in time, or whether this interface could be grown. Other faces, endings or oxygen contents can give very different values."], "caution": "Some of these results are doubtful; see the notes after them.", "substrate": {"formula": "Nb4AlC3", "space_group": "P6_3/mmc", "lattice_lengths_A": [3.135, 3.135, 24.262], "face": "(0001)", "cells_in_the_ending": 1, "outer_planes_before_relaxing": "Nb, C at 1.2 Å, Nb at 2.5 Å", "on_the_relaxed_bare_face": "each element's outermost atom lies at a depth of 0.0 Å for Nb, 1.1 Å for C and 9.8 Å for Al", "bare_work_function_eV": 4.6}, "film": {"formula": "WTe2", "space_group": "Pmn2_1", "lattice_lengths_A": [3.497, 6.279, 14.387], "face": "(001)", "cells_in_the_ending": 1, "outer_planes_before_relaxing": "Te, Te at 0.6 Å, W₂ at 2.1 Å", "on_the_relaxed_bare_face": "each element's outermost atom lies at a depth of 0.0 Å for Te and 1.9 Å for W", "note": "The lattice lengths are the unstrained crystal's, and the bare levels the strained film's.", "bare_work_function_eV": 4.72}, "fit": "3 cells of WTe₂(001) on 8 of Nb₄AlC₃(0001), with [010] along [11-20], in 68.1 Å² and 100 atoms; the film is strained by +3.5% and −0.1% in the plane and −2.3% along its normal", "values": {"work_of_separation_J_per_m2": 1.79, "shortest_distance_across_A": 2.71, "contact_potential_eV": 0.12}, "standard_errors": {}, "definitions": {"work_of_separation_J_per_m2": "The energy to part the interface into two relaxed slabs, with the film still strained.", "shortest_distance_across_A": "The shortest distance between an atom of the substrate and one of the film.", "contact_potential_eV": "The film's work function less the substrate's, on the bare faces that join."}, "search": ["the learned potential PET-MAD, with D3's dispersion, relaxed 32 placings of 2 pairs of endings, and has a work of separation of 2.10 J/m² for this one", "Nb₄AlC₃ ends, before relaxing and in one cell of its face, in Nb, C at 1.2 Å, Nb at 2.5 Å", "WTe₂ ends, before relaxing and in one cell of its face, in Te, Te at 0.6 Å, W₂ at 2.1 Å"], "other_endings": ["in the same DFT with Nb₄AlC₃ ending in Al, Nb at 2.3 Å, which ranks 0.78 J/m² behind: contact potential +0.45 eV and work of separation 0.99 J/m², with a bare work function of 4.28 eV for Nb₄AlC₃ and Te–Al nearest across (its joined cell's furthest atom, of W, moved 0.30 Å)"], "bonding": "shortest distance across 2.71 Å (Te–Nb, the film's atom first); contacts within 1.17 times their covalent radii and 0.7 Å of both atoms' shortest: Te–Nb 20.6 per nm² at 2.71–3.37 Å", "structure": {"cell_A": [[6.271, 0.0, 0.0], [0.0, 10.861, 0.0], [0.0, 0.0, 38.4]], "symbols": "Al Nb C Nb C Nb C Nb Al Nb C Nb C Nb C Nb Al Nb C Nb C Nb C Nb Al Nb C Nb C Nb C Nb Al Nb C Nb C Nb C Nb Al Nb C Nb C Nb C Nb Al Nb C Nb C Nb C Nb Al Nb C Nb C Nb C Nb Te Te W W Te Te Te Te W W Te Te Te Te W W Te Te Te Te W W Te Te Te Te W W Te Te Te Te W W Te Te", "substrate_atoms": 64, "positions_from_the_learned_potential_A": [[1.57, 0.9, 7.59], [6.27, 0.0, 9.8], [6.27, 1.81, 10.97], [1.57, 0.91, 12.27], [0.0, 0.01, 13.62], [0.01, 1.85, 14.96], [1.56, 0.92, 16.27], [6.27, 0.01, 17.43], [4.71, 0.9, 7.59], [3.13, 0.0, 9.8], [3.13, 1.81, 10.97], [4.7, 0.91, 12.27], [3.14, 10.86, 13.61], [3.13, 1.81, 14.93], [4.71, 0.92, 16.25], [3.15, 10.85, 17.36], [3.14, 3.62, 7.59], [1.57, 2.72, 9.8], [1.57, 4.53, 10.97], [3.13, 3.62, 12.27], [1.57, 2.72, 13.61], [1.55, 4.52, 14.96], [3.13, 3.58, 16.26], [1.54, 2.72, 17.45], [1.57, 6.33, 7.59], [6.27, 5.43, 9.8], [6.27, 7.24, 10.97], [1.57, 6.34, 12.27], [6.27, 5.43, 13.61], [0.0, 7.24, 14.93], [1.53, 6.33, 16.27], [0.0, 5.45, 17.5], [0.01, 3.62, 7.59], [4.7, 2.72, 9.8], [4.7, 4.53, 10.97], [6.27, 3.62, 12.27], [4.7, 2.71, 13.61], [4.72, 4.52, 14.95], [6.27, 3.66, 16.28], [4.71, 2.71, 17.41], [4.71, 6.33, 7.59], [3.13, 5.43, 9.8], [3.13, 7.24, 10.97], [4.7, 6.34, 12.27], [3.14, 5.42, 13.61], [3.13, 7.24, 14.95], [4.74, 6.33, 16.25], [3.14, 5.42, 17.33], [3.14, 9.05, 7.59], [1.57, 8.15, 9.8], [1.57, 9.96, 10.97], [3.13, 9.05, 12.27], [1.57, 8.15, 13.61], [1.58, 9.96, 14.96], [3.13, 9.02, 16.25], [1.53, 8.14, 17.45], [0.01, 9.05, 7.59], [4.7, 8.15, 9.8], [4.7, 9.96, 10.97], [6.27, 9.05, 12.27], [4.7, 8.14, 13.61], [4.7, 9.95, 14.96], [6.27, 9.06, 16.26], [4.72, 8.14, 17.4], [0.53, 1.81, 30.81], [3.63, 10.86, 30.19], [1.11, 0.0, 28.86], [5.19, 1.81, 28.64], [2.66, 1.81, 27.33], [5.76, 10.86, 26.69], [2.18, 10.84, 23.79], [5.34, 1.74, 23.22], [1.56, 1.71, 21.81], [3.79, 10.85, 21.64], [6.26, 10.85, 20.23], [3.17, 1.78, 19.61], [0.53, 5.43, 30.81], [3.63, 3.62, 30.19], [1.11, 3.62, 28.86], [5.19, 5.43, 28.64], [2.66, 5.43, 27.33], [5.76, 3.62, 26.69], [2.11, 3.61, 23.72], [5.24, 5.43, 23.09], [1.5, 5.49, 21.86], [3.83, 3.39, 21.67], [0.07, 3.59, 20.14], [3.3, 5.42, 19.98], [0.53, 9.05, 30.81], [3.63, 7.24, 30.19], [1.11, 7.24, 28.86], [5.19, 9.05, 28.64], [2.66, 9.05, 27.33], [5.76, 7.24, 26.69], [2.14, 7.27, 23.77], [5.34, 9.09, 23.24], [1.55, 9.09, 21.82], [3.82, 7.45, 21.68], [0.05, 7.27, 20.09], [3.17, 9.07, 19.62]], "relaxed_positions_A": [[1.57, 0.9, 7.59], [6.27, 0.0, 9.8], [6.27, 1.81, 10.97], [1.57, 0.91, 12.27], [-0.0, 0.0, 13.6], [0.0, 1.81, 14.95], [1.56, 0.9, 16.25], [6.27, -0.01, 17.41], [4.71, 0.9, 7.59], [3.13, 0.0, 9.8], [3.13, 1.81, 10.97], [4.7, 0.91, 12.27], [3.13, 10.86, 13.6], [3.13, 1.81, 14.93], [4.72, 0.91, 16.25], [3.14, 10.86, 17.38], [3.14, 3.62, 7.59], [1.57, 2.72, 9.8], [1.57, 4.53, 10.97], [3.13, 3.62, 12.27], [1.57, 2.71, 13.6], [1.57, 4.52, 14.94], [3.13, 3.6, 16.24], [1.55, 2.71, 17.41], [1.57, 6.33, 7.59], [6.27, 5.43, 9.8], [6.27, 7.24, 10.97], [1.57, 6.34, 12.27], [6.27, 5.43, 13.6], [-0.0, 7.23, 14.93], [1.56, 6.33, 16.25], [0.01, 5.43, 17.42], [0.01, 3.62, 7.59], [4.7, 2.72, 9.8], [4.7, 4.53, 10.97], [6.27, 3.62, 12.27], [4.7, 2.71, 13.6], [4.7, 4.52, 14.94], [6.27, 3.64, 16.26], [4.7, 2.71, 17.39], [4.71, 6.33, 7.59], [3.13, 5.43, 9.8], [3.13, 7.24, 10.97], [4.7, 6.34, 12.27], [3.13, 5.43, 13.59], [3.13, 7.23, 14.94], [4.72, 6.32, 16.25], [3.14, 5.43, 17.33], [3.14, 9.05, 7.59], [1.57, 8.15, 9.8], [1.57, 9.96, 10.97], [3.13, 9.05, 12.27], [1.57, 8.15, 13.6], [1.56, 9.95, 14.95], [3.13, 9.03, 16.24], [1.54, 8.13, 17.41], [0.01, 9.05, 7.59], [4.7, 8.15, 9.8], [4.7, 9.96, 10.97], [6.27, 9.05, 12.27], [4.7, 8.15, 13.6], [4.71, 9.96, 14.94], [6.26, 9.06, 16.25], [4.71, 8.14, 17.39], [-0.22, 1.84, 30.89], [2.88, 10.89, 30.27], [0.36, 0.03, 28.94], [4.43, 1.84, 28.72], [1.91, 1.84, 27.41], [5.0, 10.89, 26.77], [2.15, 10.85, 23.84], [5.35, 1.76, 23.23], [1.55, 1.67, 21.83], [3.76, 10.85, 21.67], [6.24, 10.86, 20.29], [3.15, 1.8, 19.67], [-0.22, 5.46, 30.89], [2.88, 3.65, 30.27], [0.36, 3.65, 28.94], [4.43, 5.46, 28.72], [1.91, 5.46, 27.41], [5.0, 3.65, 26.77], [2.03, 3.64, 23.71], [5.19, 5.46, 23.11], [1.5, 5.64, 21.9], [3.8, 3.38, 21.72], [0.08, 3.62, 20.18], [3.3, 5.43, 20.04], [-0.22, 9.08, 30.89], [2.88, 7.27, 30.27], [0.36, 7.27, 28.94], [4.43, 9.08, 28.72], [1.91, 9.08, 27.41], [5.0, 7.27, 26.77], [2.13, 7.32, 23.88], [5.33, 9.11, 23.27], [1.52, 9.07, 21.86], [3.78, 7.48, 21.74], [0.02, 7.3, 20.21], [3.14, 9.07, 19.67]], "largest_force_eV_per_A": 0.042}, "notes_on_the_results": {"warnings": ["WTe₂ has few states at its Fermi level, which its faces, strain or doping can therefore move, and it's calculated without spin–orbit coupling."]}, "run_times": ["structure search with the learned potential PET-MAD and D3 (100 atoms): 173 s on 16 vCPUs (AMD EPYC).", "r²SCAN+rVV10 relaxation of a slab in our DFT code, 5 runs (36 to 100 atoms): 54 to 824 s each on 16 vCPUs (AMD EPYC).", "r²SCAN+rVV10 single point of a slab in our DFT code, 2 runs (100 atoms): 183 to 235 s each on 60 vCPUs (AMD EPYC, Intel Xeon).", "r²SCAN+rVV10 single point of a slab in our DFT code, 3 runs (36 to 64 atoms): 40 to 123 s each on 16 vCPUs (AMD EPYC, Intel Xeon)."]}